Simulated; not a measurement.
{"film": "amorphous In–Ti oxide (In:Ti = 5:1)", "defect": "one added H", "method": "Plane-wave PAW DFT in our DFT code, at the one k-point (¼, ¼, ¼) and at the film's own fixed lattice. r²SCAN found the structures, with the middle of a smooth cutoff at 330 eV in the searches and then at 540 eV. HSE06, DD-PBE0 and HISS are single points at those structures, at 510 eV. DD-PBE0 has 1/ε∞ = 0.24 of exact exchange, by the film's calculated ε∞, and HISS is a double range-separated hybrid. An even number of electrons was relaxed without spin, and then tested for a lower magnetic state in r²SCAN, but in the hybrids' single points only at saddles with a narrow gap, and where Ti has about a fifth or more of r²SCAN's highest filled level. \"HSE06, relaxed\" is no single point, but has each structure converged again in HSE06. At each charge DFT relaxed starting structures about the site, and for a full shell that stayed there a learned potential proposed more. The lowest form at the site was taken, which needn't be the lowest in the cell. Where hops were searched, it then settled, step by step, into any lower minimum that it reaches with its electrons kept, either over less than 0.2 eV or, if that minimum is no hop away, by a way no higher than its lowest hop. Values are for the settled form unless they say otherwise. No search was made for single electrons on one or two Ti ions, which r²SCAN may not hold. H was searched throughout one sphere, of radius 3.5 Å about an O, so its forms lie at different places. At +1 it's a hydroxyl. At −1 it was searched as H⁻ on metal, and separately as a hydroxyl beside two electrons that metals trap within 4.2 Å of the H, and a level takes the lower of those in each method unless it says otherwise. That second search mostly began by drawing two metals together as the O between them made way, or by making room for a lone pair on any Sn, Sb or Ge. It had no learned potential, hops or settling, so how fast its form arises is unknown, and charge 0 wasn't started from it. A formation energy has the Fermi level at the conduction edge, counts O from ½O₂ and H from ½H₂ at rest, and has Kumagai and Oba's correction for a charge's images. A level (q/q′) is the Fermi level at which those charges tie. Levels are counted from the same method's conduction edge in the perfect cell, with its atoms at rest, so a negative one is in the gap and a positive one in the band. A hop moves an O or H by over 1.5 Å to another site, or changes what an H is bonded to. It keeps any trapped electrons at every minimum and saddle on its way, and in r²SCAN has a barrier back of at least 0.15 eV. Its barrier is r²SCAN's highest saddle over the start, with no zero-point energy or correction for images. Where it has several, those within 0.1 eV of that one were tested too, and some lower ones, as where its prefactor is large. Its rate adds the waiting time over any of them that lengthens the wait by a quarter or more in some method. An untested one may still be the slowest. A rate is along that one way, and counts no time in any minimum but the start. A hop's end may fall further. A single hop may be undone, so these aren't the activation energies of diffusion. Rates are from harmonic transition-state theory with quantum modes and no thermal expansion, times Skodje and Truhlar's tunnelling factor for a parabolic barrier. A prefactor is one saddle's rate divided by exp(−barrier/kT), so it includes the zero-point energy, which the barrier leaves out. Every method's rate has r²SCAN's prefactor, in which any other mode within 15 cm⁻¹ of zero counts as 15. A site that has no such form, as one that traps nothing, has no value. A hop is a site's lowest of its sort in r²SCAN, even where the defect would sooner ionise. A site has no value where none of that sort was converged, and may have none where its search suggests a lower one, so those that have one needn't be typical. Nor has it one in a method in which the hop is shallow, with a filled level at its start or a counted saddle over the conduction edge or within 0.3 eV of it. Two sites of a cell that give the same values, as where they lead to one form, count once. Each quantity is over the sites that have it in all the methods shown, and a method that lacks over a fifth of its sites isn't shown. Sites are grouped by the metals about the vacant site, the hydroxyl's O or the hydride, and for a level about the O that was taken out.", "film's_making": "The film is modelled by 6 cubic and periodic cells of 155 atoms, with no surface and no hydrogen of their own. They're fully oxidised (In at +3, Ti at +4), so no cation dopes them, and they have no carriers. A learned potential cooled each from a melt, at 30 K/ps from 1,900 to 700 K, at no pressure. Its cations began mixed at random, and cells so small can't show whether they would separate. 1 more of this film's cells was dropped for beginning to crystallise. r²SCAN relaxed the cells to zero pressure, though a cube keeps a shear stress, mostly of 1 to 2 GPa, and aged them: it put a vacancy (neutral, and +2) or a proton at each O, or a hydride beside each metal atom, relaxed, undid that and relaxed again, and kept forms that were over 0.04 eV lower with no O–O or metal–metal bond. A wider search can still find lower ones. A sputtered or ALD film isn't made so, and its structure may differ.", "known_errors": {"levels": "A random sample of defects was repeated, across some tens of amorphous oxides of In or Sn with various other cations. At the same structures, 34 r²SCAN levels differed in VASP by 0.03 eV, and 70 formation energies by 0.05 (root mean squares; 2 and 4% of the gap). From each method's conduction edge, 136 levels lay on average 0.53 eV higher in r²SCAN than in the RPA with G₀W₀'s edge, and 0.38 higher in HSE06 (20 and 14% of G₀W₀'s gap). DD-PBE0's and HISS's differed from the RPA's by 2 and 4% of it (root mean squares), though their gaps are 19 and 23% wider. None of those was a one-electron level, or that of a hydroxyl's own search. At 16 sites in ten oxides with other cations than In, Ga and Zn, about 50% more starts were added to r²SCAN's search for a hydroxyl at −1. Fourteen kept their energy within 0.05 eV. One came out 0.09 eV higher, and one 0.74 lower, which lowers its level by about a third of r²SCAN's gap. The following tests are of the same methods in amorphous In–Ga–Zn oxides. At 34 sites r²SCAN's search was repeated with twice the effort and another seed. Of their 60 forms, 49 kept their energy within 0.05 eV. Seven came out lower, by up to 0.4 eV (about 30% of r²SCAN's gap), and four higher, by up to 0.75. Forms in five compositions were relaxed again in cells eight times as large, in r²SCAN at the lower cutoff and with no new search. Some bare vacancies then gave their electrons to the band, and fell by 0.4 to 1.5 eV (30% of r²SCAN's gap or more), so the small cell can hold forms that a film wouldn't. They were all three neutral ones whose filled level lay within 0.3 eV of the conduction edge, three of 13 from there to 0.7, and seven of nine at +1 within 0.6, but none of 13 deeper forms. With electrons kept at the defect, 39 levels moved by 0.05 eV (root mean square; 4% of that gap), and 81 formation energies by 0.06, but 20 others, in which more than five atoms move over 0.5 Å, by 0.18 (15%). Those tests were made before the hydroxyl was searched at −1. With about twice the starts its energy stayed within 0.05 eV at 17 of 24 sites, fell at six, by up to 0.3 eV (about 25% of r²SCAN's gap), and rose at one, by 0.4. A site then also starts from the whole cell's other minima, which lowered about one in eight, by a median of 0.3 eV and up to 1.2. Others may be missed by as much. In cells eight times as large, 20 forms with two electrons trapped beside one H were relaxed again too. Five of the nine whose filled level lay over r²SCAN's conduction edge or within 0.3 eV of it gave them to the band, but none of 11 deeper ones. With their electrons kept, their levels moved by 0.05 eV (root mean square; 3% of r²SCAN's gap). With the hydroxyl, 13 r²SCAN levels differed in VASP by 0.02 eV (2% of the gap), and 11 lay on average 0.57 eV over the RPA's, HSE06's 0.36 over, DD-PBE0's 0.04 under and HISS's 0.06 over (19, 12, 1 and 2% of G₀W₀'s gap). The correction for images puts its whole charge at the H, which by a model of two point charges lowers its level by about 0.02 eV.", "hops": "A random sample of defects was repeated, across some tens of amorphous oxides of In or Sn with various other cations. At the same structures, 55 r²SCAN barriers differed in VASP by 0.04 eV (root mean square; 5% of their mean). Against the RPA at the same structures, 227 barriers differed by 14% of their mean in r²SCAN, 8% in HSE06, 7% in DD-PBE0 and 18% in HISS (root mean squares). On average r²SCAN's were 7% lower, and HISS's 7% higher. The following tests are of the same methods in amorphous In–Ga–Zn oxides, and not in this film. At 34 sites r²SCAN's search was repeated with twice the effort and another seed. Of their 50 lowest barriers, 37 stayed within 0.05 eV. The rest moved by a median of 24%, and three several-fold, mostly as the defect began in another form. At the full cutoff and with opposite finite differences, 12 hops' r²SCAN prefactors moved by 0.08 of a decade (root mean square; 20%), but the harmonic approximation itself wasn't tested. Converged again in cells eight times as large, in r²SCAN at the lower cutoff, 61 barriers moved by 0.10 eV (root mean square; 12% of their mean), and most where the defect rearranges the film widely. Nine more had saddles whose filled level lay over r²SCAN's conduction edge or within 0.3 eV of it, and at least four of those ionised. Even with their electrons kept at the defect, the nine fell by 25% on average (17% in HSE06 at those structures), and two by over 75%. "}, "lab_check": {"levels": "Nothing that this method gives for defects in this film has been checked against measurements. Against six measured amorphous oxides with Sn or Mg, HSE06's gaps were on average 31% too narrow, and HISS's and DD-PBE0's 12 and 15% off (root mean squares). What follows is of the same method in oxides of In, Ga and Zn alone. We found no measured thermodynamic level or formation energy of this defect in an amorphous film, so those and their trends with composition are unchecked. r²SCAN and HSE06 make H a shallow donor in crystalline ZnO, In₂O₃ and β-Ga₂O₃, as H or muonium is observed to be, while DD-PBE0 and HISS put its (+1/−1) level 0.3 eV under β-Ga₂O₃'s conduction edge. In dense amorphous InGaZnO₄ each method makes the lowest H⁺ stabler than the lowest H⁻ up to the conduction edge, in all eight cells, and in HSE06 no neutral atom was stable at any of 58 sites, as measured carriers and muons imply. A hydroxyl beside two trapped electrons, which was searched after that check, is stabler than the cell's lowest H⁺ at the edge in one of them in DD-PBE0 and HISS, and in none in r²SCAN or HSE06. With no bar set, H⁻'s filled level there (at the 50 or so sites where it stood out from the valence band) was on average 27% shallower in HSE06 than a measured state that grows with H but may be OH's, and 3 to 6% deeper in HISS and DD-PBE0. Five of hydrogen's harmonic wavenumbers in crystalline ZnO and In₂O₃ were 5.3% from measured ones in r²SCAN (root mean square, with the stretches' anharmonicity taken out), which just misses our bar of 5%. HSE06's gap of amorphous InGaZnO₄ is 21% under measured ones, and DD-PBE0's and HISS's are 8 to 9% over.", "hops": "Nothing that this method gives for defects in this film has been checked against measurements. Against six measured amorphous oxides with Sn or Mg, HSE06's gaps were on average 31% too narrow, and HISS's and DD-PBE0's 12 and 15% off (root mean squares). What follows is of the same method in oxides of In, Ga and Zn alone. We found no measurement of single hops in a film, or of H⁻'s, so only H⁺'s long-range diffusion was tested. For H⁺ in crystalline In₂O₃, HSE06's diffusivity at 450 °C was 6 times the measured one, within our bar of 30 times, but its activation energy was 44% (0.21 eV) too high, which misses our bar of 25%. In amorphous InGaZnO₄, HSE06's diffusivity (a geometric mean of eight cells) was off from four measured ones by a factor of 12 (from the logarithms' root mean square), within the bar of 30, being about 12 times too low at 100 °C and 19 times too high at 400. Its activation energy was 54% (0.44 eV) over the slope through those four, which misses the bar of 25%, and the other methods' were 46 to 68% over. The search was widened after the first comparison, in which HSE06 had a factor of 14 and 61%. The four are from one study, by way of a later paper's figure, of films rich in H whose ratio we took to be 1:1:1, and don't lie on one line: deuterium's slope up to 200 °C is 0.89 eV, and H's from 300 °C is 1.29. In crystalline ZnO, where we set no bar as measured slopes disagree, HSE06's diffusivity at 300 °C was about 85 times two measured ones, which traps may lower. Models of films' anneals and transistors' drift that were built on like calculations have missed their tests against measurements."}, "density_g/cm³": 6.37, "sites": "18 in 6 cells, each chosen at random, apart from its cell's others", "mean_gap_eV": {"r²SCAN": 1.72, "HSE06": 2.66, "DD-PBE0": 3.28, "HISS": 3.57, "HSE06, relaxed": 2.71}, "sites_that_trap_no_further_electrons_in_r²SCAN,_which_alone_searched_them": 0, "other_sites_by_their_stable_charge_at_the_conduction_edge,_before_any_hop": {"r²SCAN": {"+1": 18}, "HSE06": {"+1": 18}, "DD-PBE0": {"+1": 17, "−1": 1}, "HISS": {"+1": 17, "−1": 1}, "HSE06, relaxed": {"+1": 16}}, "sites_whose_lowest_way_out_found_in_r²SCAN_is_to_ionise,_by_charge": {"−1": 3}, "the level (+1/−1) from the conduction edge, in eV": {"sites": 16, "mean": {"r²SCAN": 0.68, "HSE06": 0.55, "DD-PBE0": 0.26, "HISS": 0.28, "HSE06, relaxed": 0.52}, "standard_deviation": {"r²SCAN": 0.25, "HSE06": 0.23, "DD-PBE0": 0.24, "HISS": 0.24, "HSE06, relaxed": 0.23}, "least": {"r²SCAN": 0.34, "HSE06": 0.17, "DD-PBE0": -0.12, "HISS": -0.15, "HSE06, relaxed": 0.16}, "most": {"r²SCAN": 1.19, "HSE06": 1.03, "DD-PBE0": 0.76, "HISS": 0.87, "HSE06, relaxed": 0.99}, "note": "At 2 of those 16 sites it rests on a form that is shallow in r²SCAN, with a filled level over the conduction edge or within 0.3 eV of it, and half or more of such forms ionised in a larger cell of an In–Ga–Zn oxide."}, "the level (+1/−1) from the conduction edge once each charge has made the most downhill of its lowest few hops, if any, in eV": {"sites": 16, "mean": {"r²SCAN": 0.68, "HSE06": 0.55, "DD-PBE0": 0.26, "HISS": 0.29, "HSE06, relaxed": 0.52}, "standard_deviation": {"r²SCAN": 0.24, "HSE06": 0.22, "DD-PBE0": 0.22, "HISS": 0.2, "HSE06, relaxed": 0.22}, "least": {"r²SCAN": 0.34, "HSE06": 0.17, "DD-PBE0": -0.12, "HISS": -0.15, "HSE06, relaxed": 0.16}, "most": {"r²SCAN": 1.16, "HSE06": 0.97, "DD-PBE0": 0.69, "HISS": 0.62, "HSE06, relaxed": 0.94}, "note": "At 2 of those 16 sites it rests on a form that is shallow in r²SCAN, with a filled level over the conduction edge or within 0.3 eV of it, and half or more of such forms ionised in a larger cell of an In–Ga–Zn oxide."}, "the formation energy at charge +1, in eV": {"sites": 16, "mean": {"r²SCAN": -0.83, "HSE06": -0.74, "DD-PBE0": -0.45, "HISS": -0.44, "HSE06, relaxed": -0.71}, "standard_deviation": {"r²SCAN": 0.29, "HSE06": 0.29, "DD-PBE0": 0.29, "HISS": 0.31, "HSE06, relaxed": 0.31}, "least": {"r²SCAN": -1.32, "HSE06": -1.32, "DD-PBE0": -1.02, "HISS": -1.11, "HSE06, relaxed": -1.33}, "most": {"r²SCAN": -0.17, "HSE06": -0.08, "DD-PBE0": 0.21, "HISS": 0.25, "HSE06, relaxed": -0.02}}, "the formation energy at charge −1, in eV": {"sites": 17, "mean": {"r²SCAN": 0.49, "HSE06": 0.33, "DD-PBE0": 0.04, "HISS": 0.09, "HSE06, relaxed": 0.29}, "standard_deviation": {"r²SCAN": 0.46, "HSE06": 0.44, "DD-PBE0": 0.44, "HISS": 0.42, "HSE06, relaxed": 0.44}, "least": {"r²SCAN": -0.35, "HSE06": -0.5, "DD-PBE0": -0.78, "HISS": -0.79, "HSE06, relaxed": -0.54}, "most": {"r²SCAN": 1.24, "HSE06": 1.05, "DD-PBE0": 0.79, "HISS": 0.95, "HSE06, relaxed": 1.04}, "note": "At 2 of those 17 sites it rests on a form that is shallow in r²SCAN, with a filled level over the conduction edge or within 0.3 eV of it, and half or more of such forms ionised in a larger cell of an In–Ga–Zn oxide."}, "the highest filled Kohn–Sham level with over 8% on H, where that is near or over the valence edge, at charge −1, from the conduction edge, in eV": {"sites": 17, "mean": {"HSE06": -2.25, "DD-PBE0": -2.87, "HISS": -3.06, "HSE06, relaxed": -2.29}, "standard_deviation": {"HSE06": 0.17, "DD-PBE0": 0.17, "HISS": 0.2, "HSE06, relaxed": 0.17}, "least": {"HSE06": -2.49, "DD-PBE0": -3.11, "HISS": -3.37, "HSE06, relaxed": -2.54}, "most": {"HSE06": -1.98, "DD-PBE0": -2.59, "HISS": -2.72, "HSE06, relaxed": -2.01}, "note": "It leaves out any site whose level is buried in the valence band in one of these methods, and so may be too shallow."}, "the trapped electrons' Kohn–Sham level, where it's the highest filled one, at charge −1, from the conduction edge, in eV": {"sites": 17, "mean": {"r²SCAN": -0.54, "HSE06": -1.05, "DD-PBE0": -1.66, "HISS": -1.53, "HSE06, relaxed": -1.16}, "standard_deviation": {"r²SCAN": 0.3, "HSE06": 0.36, "DD-PBE0": 0.37, "HISS": 0.44, "HSE06, relaxed": 0.3}, "least": {"r²SCAN": -0.95, "HSE06": -1.54, "DD-PBE0": -2.14, "HISS": -2.11, "HSE06, relaxed": -1.6}, "most": {"r²SCAN": 0.12, "HSE06": -0.2, "DD-PBE0": -0.77, "HISS": -0.44, "HSE06, relaxed": -0.52}, "note": "It leaves out any site whose level is buried in the valence band in one of these methods, and so may be too shallow. At 2 of those 17 sites it rests on a form that is shallow in r²SCAN, with a filled level over the conduction edge or within 0.3 eV of it, and half or more of such forms ionised in a larger cell of an In–Ga–Zn oxide."}, "the level (+1/−1) from the conduction edge with H⁻ alone at −1, in eV": {"sites": 16, "mean": {"r²SCAN": 1.04, "HSE06": 0.92, "DD-PBE0": 0.63, "HISS": 0.58, "HSE06, relaxed": 0.89}, "standard_deviation": {"r²SCAN": 0.18, "HSE06": 0.17, "DD-PBE0": 0.17, "HISS": 0.2, "HSE06, relaxed": 0.18}, "least": {"r²SCAN": 0.71, "HSE06": 0.61, "DD-PBE0": 0.32, "HISS": 0.22, "HSE06, relaxed": 0.58}, "most": {"r²SCAN": 1.37, "HSE06": 1.29, "DD-PBE0": 1.0, "HISS": 1.06, "HSE06, relaxed": 1.25}}, "the formation energy at charge −1 with H⁻ alone, in eV": {"sites": 17, "mean": {"r²SCAN": 1.24, "HSE06": 1.1, "DD-PBE0": 0.81, "HISS": 0.71, "HSE06, relaxed": 1.07}, "standard_deviation": {"r²SCAN": 0.29, "HSE06": 0.28, "DD-PBE0": 0.28, "HISS": 0.31, "HSE06, relaxed": 0.29}, "least": {"r²SCAN": 0.74, "HSE06": 0.64, "DD-PBE0": 0.35, "HISS": 0.27, "HSE06, relaxed": 0.59}, "most": {"r²SCAN": 1.65, "HSE06": 1.57, "DD-PBE0": 1.27, "HISS": 1.33, "HSE06, relaxed": 1.53}}, "the energy at charge −1 of the hydroxyl beside trapped electrons, over H⁻'s, in eV": {"sites": 17, "mean": {"r²SCAN": -0.67, "HSE06": -0.72, "DD-PBE0": -0.72, "HISS": -0.55, "HSE06, relaxed": -0.72}, "standard_deviation": {"r²SCAN": 0.5, "HSE06": 0.48, "DD-PBE0": 0.48, "HISS": 0.5, "HSE06, relaxed": 0.47}, "least": {"r²SCAN": -1.53, "HSE06": -1.67, "DD-PBE0": -1.66, "HISS": -1.54, "HSE06, relaxed": -1.67}, "most": {"r²SCAN": 0.28, "HSE06": 0.31, "DD-PBE0": 0.3, "HISS": 0.57, "HSE06, relaxed": 0.29}, "note": "At 2 of those 17 sites it rests on a form that is shallow in r²SCAN, with a filled level over the conduction edge or within 0.3 eV of it, and half or more of such forms ionised in a larger cell of an In–Ga–Zn oxide."}, "the barrier of the lowest hop found at charge +1 (the proton moves to another O), in eV": {"sites": 15, "mean": {"r²SCAN": 0.7, "HSE06": 0.77, "DD-PBE0": 0.76, "HISS": 0.86, "HSE06, relaxed": 0.77}, "standard_deviation": {"r²SCAN": 0.32, "HSE06": 0.32, "DD-PBE0": 0.32, "HISS": 0.34, "HSE06, relaxed": 0.32}, "least": {"r²SCAN": 0.18, "HSE06": 0.21, "DD-PBE0": 0.21, "HISS": 0.28, "HSE06, relaxed": 0.22}, "most": {"r²SCAN": 1.39, "HSE06": 1.55, "DD-PBE0": 1.54, "HISS": 1.75, "HSE06, relaxed": 1.57}}, "log10 of the rate per second of the lowest hop found at charge +1 (the proton moves to another O), at 100 °C": {"sites": 16, "mean": {"r²SCAN": 4.8, "HSE06": 3.9, "DD-PBE0": 4.0, "HISS": 2.7, "HSE06, relaxed": 3.8}, "standard_deviation": {"r²SCAN": 4.3, "HSE06": 4.3, "DD-PBE0": 4.3, "HISS": 4.4, "HSE06, relaxed": 4.3}, "note": "At 1 of the 18 sites the hop is too fast for the theory in some method, and the mean takes its formula's rate all the same, up to kT/h."}, "log10 of the rate per second of the lowest hop found at charge +1 (the proton moves to another O), at 250 °C": {"sites": 16, "mean": {"r²SCAN": 7.3, "HSE06": 6.6, "DD-PBE0": 6.7, "HISS": 5.8, "HSE06, relaxed": 6.6}, "standard_deviation": {"r²SCAN": 3.0, "HSE06": 3.0, "DD-PBE0": 3.0, "HISS": 3.1, "HSE06, relaxed": 3.0}, "note": "At 1 of the 18 sites the hop is too fast for the theory in some method, and the mean takes its formula's rate all the same, up to kT/h."}, "log10 of the rate per second of the lowest hop found at charge +1 (the proton moves to another O), at 400 °C": {"sites": 16, "mean": {"r²SCAN": 8.6, "HSE06": 8.1, "DD-PBE0": 8.2, "HISS": 7.5, "HSE06, relaxed": 8.1}, "standard_deviation": {"r²SCAN": 2.3, "HSE06": 2.3, "DD-PBE0": 2.3, "HISS": 2.4, "HSE06, relaxed": 2.3}, "note": "At 1 of the 18 sites the hop is too fast for the theory in some method, and the mean takes its formula's rate all the same, up to kT/h."}, "the barrier of the lowest hop found at charge −1 (H moves among the metals), in eV": {"sites": 14, "mean": {"r²SCAN": 0.65, "HSE06": 0.67, "DD-PBE0": 0.67, "HISS": 0.73, "HSE06, relaxed": 0.67}, "standard_deviation": {"r²SCAN": 0.37, "HSE06": 0.32, "DD-PBE0": 0.32, "HISS": 0.3, "HSE06, relaxed": 0.32}, "least": {"r²SCAN": 0.2, "HSE06": 0.27, "DD-PBE0": 0.26, "HISS": 0.33, "HSE06, relaxed": 0.3}, "most": {"r²SCAN": 1.25, "HSE06": 1.21, "DD-PBE0": 1.21, "HISS": 1.23, "HSE06, relaxed": 1.24}, "note": "In r²SCAN the defect would probably ionise first at 2 of them."}, "log10 of the rate per second of the lowest hop found at charge −1 (H moves among the metals), at 100 °C": {"sites": 13, "mean": {"r²SCAN": 3.9, "HSE06": 3.7, "DD-PBE0": 3.8, "HISS": 3.0, "HSE06, relaxed": 3.7}, "standard_deviation": {"r²SCAN": 5.0, "HSE06": 4.3, "DD-PBE0": 4.3, "HISS": 3.9, "HSE06, relaxed": 4.3}}, "log10 of the rate per second of the lowest hop found at charge −1 (H moves among the metals), at 250 °C": {"sites": 13, "mean": {"r²SCAN": 6.5, "HSE06": 6.4, "DD-PBE0": 6.4, "HISS": 5.9, "HSE06, relaxed": 6.4}, "standard_deviation": {"r²SCAN": 3.6, "HSE06": 3.0, "DD-PBE0": 3.1, "HISS": 2.8, "HSE06, relaxed": 3.1}}, "log10 of the rate per second of the lowest hop found at charge −1 (H moves among the metals), at 400 °C": {"sites": 13, "mean": {"r²SCAN": 8.0, "HSE06": 7.9, "DD-PBE0": 7.9, "HISS": 7.5, "HSE06, relaxed": 7.9}, "standard_deviation": {"r²SCAN": 2.8, "HSE06": 2.4, "DD-PBE0": 2.4, "HISS": 2.1, "HSE06, relaxed": 2.4}}, "the barrier of the lowest hop found at charge −1 (from H on metal to a hydroxyl), in eV": {"sites": 6, "mean": {"r²SCAN": 0.93, "HSE06": 0.99, "DD-PBE0": 0.98, "HISS": 1.17, "HSE06, relaxed": 0.98}, "standard_deviation": {"r²SCAN": 0.34, "HSE06": 0.39, "DD-PBE0": 0.39, "HISS": 0.4, "HSE06, relaxed": 0.37}, "least": {"r²SCAN": 0.64, "HSE06": 0.67, "DD-PBE0": 0.67, "HISS": 0.83, "HSE06, relaxed": 0.67}, "most": {"r²SCAN": 1.54, "HSE06": 1.73, "DD-PBE0": 1.71, "HISS": 1.91, "HSE06, relaxed": 1.68}}, "log10 of the rate per second of the lowest hop found at charge −1 (from H on metal to a hydroxyl), at 100 °C": {"sites": 5, "mean": {"r²SCAN": 3.5, "HSE06": 3.1, "DD-PBE0": 3.1, "HISS": 0.5, "HSE06, relaxed": 3.1}, "standard_deviation": {"r²SCAN": 2.5, "HSE06": 2.1, "DD-PBE0": 2.1, "HISS": 2.3, "HSE06, relaxed": 2.0}}, "log10 of the rate per second of the lowest hop found at charge −1 (from H on metal to a hydroxyl), at 250 °C": {"sites": 5, "mean": {"r²SCAN": 6.3, "HSE06": 6.0, "DD-PBE0": 6.0, "HISS": 4.2, "HSE06, relaxed": 6.0}, "standard_deviation": {"r²SCAN": 1.8, "HSE06": 1.5, "DD-PBE0": 1.5, "HISS": 1.6, "HSE06, relaxed": 1.4}}, "log10 of the rate per second of the lowest hop found at charge −1 (from H on metal to a hydroxyl), at 400 °C": {"sites": 5, "mean": {"r²SCAN": 7.9, "HSE06": 7.7, "DD-PBE0": 7.7, "HISS": 6.2, "HSE06, relaxed": 7.7}, "standard_deviation": {"r²SCAN": 1.4, "HSE06": 1.2, "DD-PBE0": 1.2, "HISS": 1.3, "HSE06, relaxed": 1.1}}}